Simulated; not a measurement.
{"formula": "Sb2O5", "space_group": "C2/c", "property": "Bader charges", "method": {"name": "r²SCAN, with Bader's analysis of the density", "program": "our DFT code", "known_error": "In our tests on over 100 crystals, our DFT code's and VASP's mean charges of an element differed by 0.01 e in the median, and by about 0.3 e at most, in perchlorates, where our DFT code's match a calculation with all the electrons."}, "notes": ["A Bader charge is not an oxidation state: in a salt it's usually smaller, and in an alloy it also counts how the atoms share the space.", "Our own script averages the atoms' charges, and gives any maximum of the density on a bond between two like atoms of a non-metal or metalloid to those atoms.", "The values leave out spin–orbit coupling.", "The remaining notes are on the crystal's structure and ground state.", "The gap in r²SCAN is typically 20 to 30% too narrow, by our tests."], "values": {"mean_charges_e": {"Sb": 3.12, "O": -1.25}, "mean_basin_volumes_Å3": {"Sb": 9.0, "O": 12.5}}, "structure": {"cell": {"a": 12.697, "b": 4.807, "c": 5.447, "beta": 103.74}, "sites": [["Sb", "8f", 0.1381, 0.241, 0.2805], ["O", "4e", 0, 0.4191, 0.25], ["O", "8f", 0.1029, 0.0848, 0.951], ["O", "8f", 0.2026, 0.4209, 0.6234]], "relaxed_in": "r²SCAN", "starting_structure": "a measured one from the Crystallography Open Database"}, "ground_state": {"method": "r²SCAN", "program": "our DFT code", "energy_above_hull_meV_per_atom": 0, "magnetic_order": "none"}, "run_times": {"this_property": ["Our DFT code, r²SCAN single point with Bader charges (14 atoms, 240 k-points): 12 s on 4 vCPUs (AMD EPYC)."]}}